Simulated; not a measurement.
{"formula": "Nb4S9Br8", "space_group": "I4mm", "property": "relaxed structure and formation energy", "method": {"name": "r²SCAN+rVV10", "program": "dft", "known_error": "On crystals of molecules or chains in our tests, it missed measured formation enthalpies by 0.07 eV per atom and volumes by 3% on average. Its competing phases and elements may have used any of our builds. Put on one zero, their energies agreed within 0.13 meV per atom in nine of ten, but about one magnetic run in fifty ended in another state."}, "notes": ["A learned potential took the relaxation's first steps, and DFT finished it. No distortion of lower symmetry was looked for, except any that an order of spins or orbitals brings, so the crystal may be unstable against one.", "The hull is built from a list of measured and predicted phases of these elements, in the same method. Most of those were relaxed by a learned potential and then loosely by DFT, which in a few left the potential's cell as it was.", "In our tests the cohesive energies of 22 transition metals missed by 0.4 eV per atom on average, and a compound carries its elements' errors in proportion.", "The cohesive energy is relative to free atoms, and not to free molecules.", "A label such as S1 counts that element's sites, in the structure's order.", "The formation energy is relative to bcc Nb, orthorhombic S₈ and solid Br₂.", "Our list of phases has no other structure of this formula, so none was compared."], "caution": "Some of these results are doubtful; see the notes after them.", "structure": {"cell": {"a": 12.776, "c": 6.954}, "sites": [["Nb", "8d", 0.1841, 0, 0], ["S", "2a", 0, 0, 0.109], ["S", "8c", 0.1357, 0.1357, 0.7559], ["S", "8c", 0.1977, 0.1977, 0.0026], ["Br", "8d", 0.2336, 0, 0.3479], ["Br", "8d", 0.3615, 0, 0.852]], "relaxed_in": "r²SCAN+rVV10", "before_relaxation": {"source": "a guess, made by putting other elements into another crystal's structure, and relaxing or resizing it with learned potentials", "space_group": "I4mm", "cell": {"a": 13.104, "c": 7.165}, "sites": [["Nb", "8d", 0.1827, 0, 0], ["S", "2a", 0, 0, 0.1077], ["S", "8c", 0.1326, 0.1326, 0.7645], ["S", "8c", 0.1925, 0.1925, 0.0066], ["Br", "8d", 0.2279, 0, 0.3379], ["Br", "8d", 0.3553, 0, 0.8556]]}}, "values": {"formation_energy_eV_per_atom": -0.92, "energy_above_hull_meV_per_atom": 42, "cohesive_energy_eV_per_atom": 4.09, "band_gap_eV": 1.16, "gap_is_direct": false, "least_direct_gap_eV": 1.22, "density_g_per_cm3": 3.8, "volume_Å3_per_atom": 27.03, "magnetic_order": "none", "dimensions_of_bonding": 0, "is_polar": true, "nearest_neighbours_Å": {"S–S": 2.05, "Nb–S": 2.47, "Nb–Br": 2.49}, "neighbours": {"Nb": "5 S (1 at 2.47, 2 at 2.50 and 2 at 2.53 Å) and 2 Br at 2.49 and 2.50 Å [distorted NbS₅Br₂ pentagonal bipyramid]", "S1": "4 Nb at 2.47 Å", "S2": "1 S at 2.05 Å and 2 Nb at 2.50 Å", "S3": "1 S at 2.05 Å and 2 Nb at 2.53 Å", "Br1": "1 Nb at 2.50 Å", "Br2": "1 Nb at 2.49 Å"}, "shortest_distances_of_other_pairs_Å": {"Nb–Nb": 3.33}, "lowest_mixture_of_other_formulas": [{"formula": "NbS2Br2", "space_group": "C2/m", "share_of_atoms": 0.952, "formation_energy_eV_per_atom": -1.01, "structure_is_from": "the Materials Project"}, {"formula": "S", "share_of_atoms": 0.048}], "energy_above_that_mixture_meV_per_atom": 42}, "notes_on_the_results": {"notes": ["Through its 5 S and 2 Br, Nb shares faces with 2 Nb, and a corner with 1 Nb.", "The strongest bonds, judged by their lengths, form separate Nb₄S₉Br₈ groups, and the shortest contact between those is S–S at 3.49 Å.", "No lower state came from starting with parallel or opposed spins.", "The band gap is indirect, from a point near k = (0, 0, 0.44) to the zone-boundary point k = (0.5, 0, 0.5). At their nearest, the two edges' k-points lie 0.25 Å⁻¹ apart. The least direct gap lies at a point near k = (0.23, 0, 0.42). Here k is in the reciprocal axes of the conventional cell.", "In our tests on crystals of molecules, so narrow a gap in r²SCAN+rVV10 was typically 25 to 40% narrower than HSE06's."]}, "run_times": {"relaxation_and_ground_state": ["The learned potential PET-MAD, first guess at the structure, which DFT may not use (21 atoms): 15 s on 4 vCPUs (AMD EPYC).", "r²SCAN+rVV10 single point, 2 runs (21 atoms): 21 s (3×3×3 k-mesh, light settings) and 60 s (24 k-points, spin-polarised) on 4 vCPUs (Intel Xeon).", "r²SCAN+rVV10 single point (21 atoms, 3×3×3 k-mesh, spin-polarised, light settings): 18 s on 16 vCPUs (Intel Xeon).", "r²SCAN+rVV10 relaxation, 2 runs (21 atoms): 8 s (81 k-points, 2 steps) and 18 s (24 k-points, 8 steps) on 16 vCPUs.", "r²SCAN+rVV10 single point with band energies, 2 runs (21 atoms, 24 k-points): 15 s (bands at 26 k-points) and 17 s (bands at 41 k-points) on 16 vCPUs (Intel Xeon).", "Together these used 27 vCPU-minutes."]}}